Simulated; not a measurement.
{"formula": "W3B", "space_group": "Cmcm", "property": "relaxed structure and formation energy", "method": {"name": "r²SCAN", "program": "dft", "known_error": "On alloys and other crystals with few anions or none in our tests, it missed measured formation enthalpies by 0.05 eV per atom and volumes by 1.5% on average. Its competing phases and elements may have used one too. Put on one zero, their energies agreed within 0.13 meV per atom in nine of ten, but about one magnetic run in fifty ended in another state."}, "notes": ["A learned potential took the relaxation's first steps, and DFT finished it. No distortion of lower symmetry was looked for, except any that an order of spins or orbitals brings, so the crystal may be unstable against one.", "The values with spin–orbit coupling rest on a further run, with no atom moved. All the others leave it out.", "The hull is built from a list of measured and predicted phases of these elements, in the same method. Most of those were relaxed by a learned potential and then loosely by DFT, which in a few left the potential's cell as it was.", "In our tests the cohesive energies of 22 transition metals missed by 0.4 eV per atom on average, and a compound carries its elements' errors in proportion.", "The states at the Fermi level are averaged over about 0.1 eV.", "A label such as W1 counts that element's sites, in the structure's order.", "The formation energy is relative to bcc W and α-rhombohedral B.", "Our list of phases has no other structure of this formula, so none was compared."], "values": {"formation_energy_eV_per_atom": -0.122, "energy_above_hull_meV_per_atom": 77, "cohesive_energy_eV_per_atom": 7.65, "band_gap_eV": 0.0, "states_at_fermi_level_per_eV_per_atom": 0.49, "unenhanced_sommerfeld_coefficient_mJ_per_K2_per_mol_of_atoms": 1.16, "density_g_per_cm3": 17.59, "volume_Å3_per_atom": 13.27, "magnetic_order": "none", "formation_energy_with_spin_orbit_eV_per_atom": -0.117, "band_gap_with_spin_orbit_eV": 0.0, "states_at_fermi_level_with_spin_orbit_per_eV_per_atom": 0.48, "dimensions_of_bonding": 3, "is_polar": false, "nearest_neighbours_Å": {"W–B": 2.3}, "neighbours": {"W1": "3 B (2 at 2.38 and 1 at 2.81 Å, the nearest two 82° apart) and 12 W at 2.83 to 3.12 Å", "W2": "3 B (2 at 2.30 and 1 at 2.49 Å) and 11 W at 2.64 to 3.12 Å", "B": "9 W (8 at 2.30 to 2.49 and 1 at 2.81 Å)"}, "lowest_mixture_of_other_formulas": [{"formula": "W2B", "space_group": "I4/mcm", "share_of_atoms": 0.75, "formation_energy_eV_per_atom": -0.266, "structure_is_from": "the Materials Project"}, {"formula": "W", "share_of_atoms": 0.25}], "energy_above_that_mixture_meV_per_atom": 77}, "structure": {"cell": {"a": 3.122, "b": 9.219, "c": 7.377}, "sites": [["W", "4c", 0, 0.0607, 0.25], ["W", "8f", 0, 0.356, 0.0573], ["B", "4c", 0, 0.7559, 0.25]], "relaxed_in": "r²SCAN", "before_relaxation": {"source": "a calculated one from the Alexandria database", "space_group": "Cmcm", "cell": {"a": 3.133, "b": 9.335, "c": 7.399}, "sites": [["W", "4c", 0, 0.062, 0.25], ["W", "8f", 0, 0.3561, 0.0575], ["B", "4c", 0, 0.7538, 0.25]]}}, "notes_on_the_results": {"notes": ["No lower state came from starting with parallel spins."]}, "run_times": {"relaxation_and_ground_state": ["The learned potential PET-MAD, first guess at the structure, which DFT may not use (8 atoms): 10 s on 4 vCPUs (Intel Xeon).", "r²SCAN single point, 5 runs (8 atoms): from 9 s (96 k-points, spin-polarised) to 13 s (288 k-points, spin-polarised, light settings) on 4 vCPUs (AMD EPYC), summing to 57 s.", "r²SCAN relaxation (8 atoms, 400 k-points, 9 steps): 9 s on 16 vCPUs (AMD EPYC).", "r²SCAN single point with band energies (8 atoms, 432 k-points, bands at 355 k-points): 8 s on 16 vCPUs (AMD EPYC).", "r²SCAN single point with density of states (8 atoms, 192 k-points, 1,536-point k-mesh for the density of states): 16 s on 4 vCPUs (AMD EPYC).", "r²SCAN+SOC single point with density of states (8 atoms, 192 k-points, 1,536-point k-mesh for the density of states): 22 s on 16 vCPUs (AMD EPYC).", "Together these used 16 vCPU-minutes."]}}